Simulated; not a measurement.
{"property": "migration barrier of a dopant or an impurity", "host": "ZnS", "host_structure": "zinc-blende", "guest": "La", "defect": "interstitial La", "charge": 3, "unpaired_electrons": 0, "choice_of_charge": "Only this charge was tried. It needn't be the stable one at a given Fermi level.", "definition": "The highest point of the lowest path that was found on which the guest can travel without end in at least one direction, counted from the defect's lowest form (a form is a relaxed local minimum), at a fixed charge and spin. As for diffusion in equilibrium, the path needn't pass through that form, though a guest that starts there has to get out of it first. The guest may take a host atom's site while that atom stays beside it (within 3.3 Å for the lowest form, unless the path has a lower one, and about 4.7 Å on the way, or 0.3 Å more in the larger cell). It leaves out the energy to form the defect, and any trapping at others.", "method": "Plane-wave PAW DFT in our DFT code, on the host's r²SCAN lattice, with the supercell fixed and all atoms free. Forms were relaxed from many starts and joined by climbing-image elastic bands, in r²SCAN at 420 eV, in 64 sites with 2×2×2 k-points. The search then went on from its low forms and hops in 216 sites with one mean-value k-point. In all it took 89 relaxations and 59 bands in r²SCAN. r²SCAN's barrier is from single points on the deciding structures, at 520 eV with 2×2×2 k-points. HSE06's adds to each of those the change from r²SCAN to HSE06 in the 64-site cell, where both relaxed the forms and the bands. HSE06 had no search of its own. The barrier has no spin polarisation. Single points at 420 eV, with the searches' k-points, then tested the lowest form and the highest saddle against r²SCAN's triplet and, if that lay under 2.5 eV above, against a start with opposite spins. Warnings about magnetism can come from those. A charged cell has a uniform background, and no correction, which would nearly cancel in a barrier. There is no zero-point, thermal, spin–orbit or added dispersion term.", "known_errors": "Against measured barriers of interstitials, r²SCAN missed 13 in covalent semiconductors, mostly silicon, by 0.11 eV on average (at worst 0.75 too low); 5 of H, Li and He in TiO₂, SnO₂ and In₂O₃ by 0.42 eV on average (at worst 1.15 too low); and 10 loosely measured ones, most in nitrides, by 0.43 eV on average (at worst 1.15 too low). HSE06 did about as well. None was of a halogen or in HfO₂, ZrO₂ or Al₂O₃, and a measured barrier can include trapping or be along a harder direction. The search can miss a lower form or path. A second one, with other random starts and twice the effort, moved 3 of 97 barriers by over 0.1 eV. VASP, on the same structures, came within 0.02 eV of 18 r²SCAN barriers of closed-shell defects in hosts with a gap, on average, and 0.11 at worst.", "migration_barrier_eV": {"r2SCAN": 0.9, "HSE06": 0.91}, "r2SCAN_barrier_is_for_travel": "in all three dimensions", "directions": {"about": "These are r²SCAN's as relaxed, and those by extent count from form A. Directions and planes are in the conventional cell, and stand for their equivalents, which together may span more dimensions than one path does. All but the lowest had a lighter search, and so are upper bounds.", "r2SCAN_barriers_by_extent_of_travel_eV": {"in all three dimensions": 0.91}}, "path": {"about": "Structures and energies here are r²SCAN's as relaxed, before the final single points, and energies count from form A. A letter stands for all of a form's copies by symmetry, and a hop may be taken either way. Up to five of the lowest forms are listed, with those on the path. Other atoms than those named may lie well off their sites.", "forms": {"A": {"r2SCAN_energy_eV": 0.0, "is": "La between the sites, with a displaced Zn atom 3.4 Å from it. Nearest to the guest are 3 S at 2.66 to 2.76 Å, 1 S at 3.17 Å and 2 Zn at 3.24 Å."}, "B": {"r2SCAN_energy_eV": 0.81, "is": "La between the sites, with a displaced Zn atom 3.1 Å from it. Nearest to the guest are 3 S at 2.60 to 2.75 Å, 4 Zn at 3.00 to 3.18 Å and 2 S at 3.07 Å."}, "C": {"r2SCAN_energy_eV": 0.82, "is": "La between the sites. Nearest to the guest are 3 S at 2.71 to 2.72 Å, 3 S at 3.00 Å and 4 Zn at 3.05 to 3.08 Å."}}, "hops": [{"hop": 1, "between": ["B", "A"], "largest_moves": "Zn by 2.2 Å and La by 0.5 Å", "r2SCAN_energies_along_it_eV": [0.81, 0.79, 0.67, 0.45, 0.14, 0.01]}, {"hop": 2, "between": ["C", "A"], "largest_moves": "Zn by 2.1 Å and La by 1.2 Å", "r2SCAN_energies_along_it_eV": [0.82, 0.89, 0.91, 0.85, 0.73, 0.48, 0.22, 0.01], "is_the_highest": true}, {"hop": 3, "between": ["A", "A"], "largest_moves": "La by 1.7 Å", "r2SCAN_energies_along_it_eV": [0.0, 0.12, 0.14, 0.13, 0.01]}], "a_sequence_of_hops_that_repeats": [1, 2, 2, 3, 1], "at_the_highest_saddle": "Nearest to the guest are 6 S at 2.65 to 3.17 Å and 4 Zn at 2.95 to 3.10 Å."}, "r2SCAN_as_relaxed_by_sites_in_the_supercell_eV": {"64": 0.9, "216": 0.91, "64, for the larger cell's form and saddle": 0.9}, "structures": {"about": "The cells are the host's r²SCAN ones. The atoms are those within 4.5 Å of the guest, in Å from it, as r²SCAN relaxed them. The saddle needn't lie beside the lowest form.", "space_group": "F-43m (216)", "conventional_cell_ang": [[5.389, 0.0, 0.0], [0.0, 5.389, 0.0], [0.0, 0.0, 5.389]], "supercell_ang": [[0.0, -16.167, 0.0], [-16.167, 0.0, 0.0], [0.0, 0.0, -16.167]], "lowest_form": ["La 0.00 0.00 0.00", "S 0.93 2.29 0.98", "S 0.93 -0.98 -2.29", "S -2.39 -0.97 0.97", "S -1.89 1.80 -1.80", "Zn 2.22 0.76 2.24", "Zn 2.22 -2.24 -0.76", "Zn -0.63 -2.32 2.32", "S 3.28 -0.69 0.69", "Zn -3.34 0.54 -0.54", "S 0.65 -0.67 3.34", "S 0.65 -3.34 0.67", "Zn 2.16 3.45 -0.65", "Zn 2.16 0.65 -3.45", "Zn -0.68 3.46 2.20", "Zn -0.68 -2.20 -3.46", "Zn -3.53 -2.37 -0.67", "Zn -3.54 0.68 2.38", "S 3.37 1.98 -1.98", "S -2.02 2.00 3.45", "S -2.02 -3.45 -2.00"], "highest_saddle": ["La 0.00 0.00 0.00", "S -0.65 0.35 -2.54", "S 2.64 -0.04 0.61", "S -0.26 -2.73 0.59", "S -0.39 2.80 0.48", "Zn -2.17 1.59 -1.21", "S -2.98 0.07 0.45", "Zn 2.07 -2.21 -0.13", "Zn -1.83 -1.39 2.04", "Zn 0.79 1.93 2.30", "S -0.33 0.08 3.15", "Zn 1.03 1.55 -3.70", "Zn 3.82 1.42 -0.91", "S 2.35 2.72 -2.18", "S 2.45 -2.72 -2.27", "Zn -1.82 -1.32 -3.72", "Zn 1.05 4.16 -0.90", "Zn -1.70 -4.03 -0.91"]}, "warnings_in_any_run_including_those_set_aside": {"cutoff_below_recommended": "The cutoff of 420 eV is below the recommended 500 eV.", "neb_end_point": "The first end point is at least 0.040 eV higher than another geometry on the same side of the energy maximum, so the barrier from this end point is underestimated.", "lost_moment": "An atom or the cell lost its initial magnetic moment.", "barrier_in_doubt": "The path is highest at an end point, so it has no barrier, to the accuracy of force_tolerance."}, "run_times": ["a first look at one charge, with several r²SCAN relaxations side by side, in our DFT code (65 atoms): 446 s on 16 vCPUs (AMD EPYC).", "a stretch of the search, which is many r²SCAN relaxations and elastic bands, in our DFT code, 4 runs (65 to 217 atoms): 2,386 to 6,399 s each on 16 vCPUs (AMD EPYC).", "r²SCAN single point, in our DFT code, 2 runs (65 atoms): 47 to 55 s each on 16 vCPUs (AMD EPYC).", "r²SCAN single point, at the higher cutoff and on the finer mesh, in our DFT code, 2 runs (217 atoms): 291 to 337 s each on 16 vCPUs (AMD EPYC).", "relaxations in r²SCAN and then in HSE06, in our DFT code (65 atoms): 197 s on 16 vCPUs (AMD EPYC).", "elastic bands in r²SCAN and then in HSE06, with their ends' relaxations, in our DFT code (65 atoms): 952 s on 16 vCPUs (AMD EPYC).", "HSE06 single point, in our DFT code (65 atoms): 129 s on 16 vCPUs (AMD EPYC).", "r²SCAN single points that test a closed shell against spin-polarised states, in our DFT code, 3 runs (65 to 217 atoms): 103 to 388 s each on 16 vCPUs (AMD EPYC)."]}